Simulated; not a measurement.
{"formula": "KNpVO6", "space_group": "C2", "property": "band gap", "method": {"name": "HSE06, without phonons or spin–orbit coupling", "program": "dft", "known_error": "We have no test on such magnets, and in our tests on four magnetic dioxides of actinides HSE06 missed the measured gap by 0.3 eV on average."}, "notes": ["Spin–orbit coupling, which is left out, splits a partly filled f shell, and may change this gap markedly.", "The remaining notes are on the crystal's structure and ground state.", "A partly filled 5f shell has several states in r²SCAN, and a calculation can end in one that is up to 0.1 eV per atom above the lowest, with another gap and another ranking of the magnetic orders.", "The ground state's moments on neptunium are the spins alone, without the orbital moments that spin–orbit coupling brings. The real moments on neptunium, and their order, may be quite different, or they may vanish.", "r²SCAN puts the filled 5f levels of neptunium too high and the empty ones too low, so the real gap may be much wider than r²SCAN's, as it was by 1.5 to 2 eV in our tests of three dioxides.", "r²SCAN can choose the wrong magnetic order, or give one to a crystal that really has none."], "caution": "The crystal's structure or ground state is in some doubt; see the notes after the results.", "structure": {"cell": {"a": 4.969, "b": 11.104, "c": 5.715, "beta": 96.64}, "sites": [["K", "2a", 0, 0, 0], ["Np", "2b", 0, 0.6973, 0.5], ["V", "2b", 0, 0.4177, 0.5], ["O", "4c", 0.1407, 0.5204, 0.3301], ["O", "4c", 0.2396, 0.8389, 0.3402], ["O", "4c", 0.2389, 0.1969, 0.2592]], "relaxed_in": "r²SCAN", "starting_structure": "a calculated one from the Alexandria database"}, "values": {"band_gap_eV": 3.64, "gap_type": "direct", "valence_top_at": "Γ", "conduction_bottom_at": "Γ", "least_direct_gap_eV": 3.64, "band_gap_with_spin_orbit_eV": null, "sizes_of_the_largest_moments_within_atomic_spheres_μB": {"Np": 0.81}}, "ground_state": {"method": "r²SCAN", "program": "dft", "energy_above_hull_meV_per_atom": 7, "band_gap_eV": 1.23, "band_gap_with_spin_orbit_eV": 0.97, "magnetic_order": "ferromagnetic", "kind_of_order_is_decided_in_this_method": false}, "notes_on_the_results": {"notes": ["Both edges belong to the majority spin.", "HSE06 with spin–orbit coupling isn't set up here for magnets. The change that the coupling makes in r²SCAN would leave a gap of 3.37 eV, but what it does to this partly filled shell there needn't hold in HSE06.", "The remaining notes are on the crystal's structure and ground state.", "The magnetic order is undecided, since the lowest states are too close to rank with confidence.", "The gap depends on the order: in r²SCAN and on the same k-points, another state, with opposed spins and no net moment, has a gap that is 0.10 eV wider."]}, "run_times": {"this_property": ["HSE06 single point with band energies, 2 runs (9 atoms, 45 k-points, bands at 5 k-points, spin-polarised): 73 to 95 s each on 16 vCPUs (AMD EPYC).", "PBEsol+U single point, 2 runs (9 atoms, 3×3×3 k-mesh, spin-polarised): 29 to 37 s each on 4 vCPUs (Intel Xeon).", "PBEsol+U search for the lowest filling of the orbitals (9 atoms, 3×3×3 k-mesh, spin-polarised, light settings): 2.8 min on 4 vCPUs (Intel Xeon).", "Together these used 60 vCPU-minutes."]}}